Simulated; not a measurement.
{"formula": "KSn4(PO4)3", "space_group": "R3c", "property": "lattice thermal conductivity", "of": {"temperature_K": 600}, "method": {"name": "the phonons' Boltzmann equation with three-phonon, four-phonon and isotope scattering, and wave-like tunnelling between branches, on forces from r²SCAN", "program": "The DFT code, phono3py 4.13 and FourPhonon 1.3, with our own scripts for the force constants", "known_error": "In our tests near 300 K, some in PBEsol, crystals that were too anharmonic for this method or had imaginary modes came out at 0.3 to 4 times the measured value."}, "notes": ["An element's sites are numbered in the order in which the structure lists them.", "Wavevectors q are in the reciprocal axes of the conventional cell.", "The values leave out spin–orbit coupling.", "The remaining notes are on the crystal's structure and ground state.", "The gap in r²SCAN is typically 20 to 30% too narrow, by our tests."], "caution": "Some of these results are doubtful; see the notes after them.", "structure": {"cell": {"a": 9.829, "c": 24.57}, "sites": [["K", "6a", 0, 0, -0.0007], ["Sn", "6a", 0, 0, 0.1492], ["Sn", "18b", 0.1593, 0.409, 0.453], ["P", "18b", 0.005, 0.4703, 0.2494], ["O", "18b", 0.0114, 0.4681, 0.6932], ["O", "18b", 0.0381, 0.2504, 0.9137], ["O", "18b", 0.1119, 0.3712, 0.1266], ["O", "18b", 0.1673, 0.4907, 0.2634]], "relaxed_in": "r²SCAN", "starting_structure": "a measured one from the Crystallography Open Database"}, "values": {"conductivity_W_per_m_K": null}, "ground_state": {"method": "r²SCAN", "program": "dft", "energy_above_hull_meV_per_atom": 0, "magnetic_order": "none"}, "notes_on_the_results": {"notes": ["The conductivity isn't settled, since the calculation gives its phonons a mean width of 11.9% of their frequencies, which is too wide for the method, whose limit is 8%. That width may be the method's error, since the crystal has stiff bonds, with phonons up to 1112 cm⁻¹, and where such bonds swing, as in a molecular ion, this method can overstate four-phonon scattering. Without four-phonon scattering, whose calculated rates are unsure once they are so high, the mean width would be 5.1%. The fitted force constants give no imaginary phonon.", "The solution itself came to 0.63 W/(m K), as a mean over directions. That and the figures below may be far off, and count as no values. In our tests, crystals that were too anharmonic mostly came out at 0.4 to 0.9 times their measured conductivities, but CuI at 4 times. The force constants were fitted to the forces in 48 randomly displaced supercells, with Born charges found by perturbation theory with r²SCAN.", "The conductivity is the same in every direction, to within 0.1%.", "The heat capacity is 2.14 MJ/(m³ K). In displacements as large as classical thermal motion's, the cubic forces are 21% of the harmonic ones. The strongest bonds set that figure, which says little of a loosely held atom. Over all the modes, most of which carry little heat, the phonons' widths are on average 11.9% of their frequencies, and would be 5.1% without four-phonon scattering. Four-phonon collisions make 51% of the scattering of those that carry the heat.", "Half of the heat is carried by phonons below 26 cm⁻¹, and nine tenths below 148, in a spectrum that reaches 1112 and whose widest gap runs from 612 to 963. Half is carried by free paths of over 5.4 nm, in modes that hold 0.47% of the heat capacity. Half is carried by phonons that are faster than 1.6 km/s, and half by those that live longer than 3.2 ps. These medians follow whichever modes still carry the heat, so more scattering can raise them.", "By frequency, in steps of 50 cm⁻¹ from zero, the shares of the heat are 81, 6, 3, 3, 0, 1 and 1%, with 4% above 350. By branch, counted from the lowest at each wavevector, the first 6 carry 23, 27, 16, 6, 5 and 2%, and the other 114 together 23%.", "These are the 8 modes with the largest shares of the heat on this mesh of 225 wavevectors, each with its number of equivalent wavevectors, its frequency, speed and lifetime, and their joint share: branch 2 at q = (1/5, 0, 0), ×6, 15 cm⁻¹, 1.9 km/s, 11 ps, 6.6%; branch 3 at q = (1/5, 0, 0), ×6, 23 cm⁻¹, 2.4 km/s, 5.2 ps, 5.2%; branch 2 at q = (0, 1/5, 1/3), ×6, 18 cm⁻¹, 1.8 km/s, 10 ps, 4.7%; branch 1 at q = (1/5, 0, 0), ×6, 15 cm⁻¹, 1.7 km/s, 7.8 ps, 4.1%; branch 1 at q = (0, 1/5, 1/3), ×6, 18 cm⁻¹, 1.8 km/s, 7.7 ps, 3.7%; branch 3 at q = (0, 0, 1/3), ×2, 14 cm⁻¹, 3.0 km/s, 13 ps, 3.5%; branch 2 at q = (1/5, 0, 1/3), ×6, 18 cm⁻¹, 1.8 km/s, 7.4 ps, 3.4%; branch 2 at q = (0, 0, 1/3), ×2, 9 cm⁻¹, 1.9 km/s, 21 ps, 2.5%. The modes nearest Γ also stand for the longer waves that the mesh misses, so their shares, and those of the lowest frequencies, depend on the mesh. The four-phonon rates are sampled at random, so the lifetime and share of a mode that is scattered mostly that way can be far off.", "It would be 41% higher without four-phonon scattering, the same with one isotope of each element, and the same by relaxation times. Tunnelling between modes gives 70% of it, or 0.44 W/(m K), which is left out of the shares of the heat above. Our own correction for the longest sound waves, which phono3py's mesh samples poorly, gives 5% of the conductivity. In grains of 100 nm, whose walls scatter every phonon, it is 0.62 W/(m K), or 98% as much. That includes 0.44 W/(m K) of tunnelling, which was calculated again with the walls' scattering added to the modes' widths. Of the heat in those grains, tunnelling aside, half is carried below 27 cm⁻¹ and nine tenths below 168, and the lowest three branches carry 62%. Tunnelling isn't calculated again for the mean values without four-phonon scattering and with one isotope of each element, but is held at 0.44 W/(m K).", "By the fitted force constants, the lowest optical mode at Γ is 20 cm⁻¹, with 72% of its kinetic energy on Sn (42% on Sn2 and 30% on Sn1) and 19% on O; and the lowest mode of the waves that double the cell, at q = (1/2, 0, 1/2), is 29 cm⁻¹, with 68% of its kinetic energy on Sn (49% on Sn2 and 19% on Sn1) and 21% on O. Under 40 cm⁻¹ the fit can be off by tens of cm⁻¹, and can hide a weak instability. A mode can be low because its atoms are heavy, so these shares needn't show which atom is held most loosely.", "At 600 K its phonons are strongly damped. Heat then also shifts their frequencies, which is left out, and can change the value by a third or more. The widths and the four-phonon share may be too high, and the conductivity too low, since the crystal has stiff bonds, with phonons up to 1112 cm⁻¹, and where such bonds swing, as in a molecular ion, this method can overstate four-phonon scattering.", "A separate calculation of its harmonic spectrum, by frozen waves, found no imaginary mode at its own wavevectors."]}, "run_times": {"this_property": ["Drawing of randomly displaced supercells: 4 s on 4 vCPUs (AMD EPYC).", "r²SCAN single point, 52 runs: from 13 s (120 atoms, 2 k-points) to 1.7 min (200 atoms, 4 k-points) on 16 vCPUs, summing to 23 min.", "r²SCAN DFPT permittivity and Born charges with their ground state (40 atoms, 16 k-points, further k-points of its own for the field's response): 35 s on 16 vCPUs (AMD EPYC).", "phono3py and FourPhonon, phonon Boltzmann transport with three-phonon scattering and randomly sampled four-phonon processes, after a fit of force constants to given forces (40 atoms, 225 three-phonon q-points): 11 min on 16 vCPUs (AMD EPYC).", "Together these used 9.3 vCPU-hours."]}}